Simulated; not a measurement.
{"series": "Ag adatoms on monolayer WSe₂, under strain", "what_changes": "the biaxial strain", "about": "These values are gathered from the members' own records, and the series may have further members that aren't given here. A pair of members is compared in the methods that have both. The methods disagree on it if two put it in opposite orders, each by more than any stated margin, and it's otherwise too close to tell if one is within that margin. Signs are counted likewise. A percentage is null where the mean size is within the margin. Agreement between methods doesn't show that they're right.", "quantities": [{"quantity": "barrier for hopping, in the easiest direction, in eV", "methods_and_checks": ["Plane-wave PAW in the DFT code. Sites and paths were searched on a learned potential that was corrected to each member's first method, and were converged in every semilocal one, while any hybrid's values are single points. A barrier for hopping is the highest saddle on the lowest route that was found from the adatom's lowest site to a copy of it, less that site's energy. On flat faces, mostly of metals, r²SCAN+rVV10's barriers have a median error of 26% against 87 measurements, which misses our mark of 20%. Only 9 of them weren't on metals."], "members": [{"member": "no strain", "r²SCAN+rVV10": 0.063, "rev-vdW-DF2": 0.058, "PBEsol": 0.076, "HSE06": 0.041}, {"member": "1.5% of biaxial tension", "r²SCAN+rVV10": 0.066, "rev-vdW-DF2": 0.06, "PBEsol": 0.079, "HSE06": 0.044}, {"member": "3% of biaxial tension", "r²SCAN+rVV10": 0.069, "rev-vdW-DF2": 0.062, "PBEsol": 0.081, "HSE06": 0.048}], "agreement": {"margin": 0.02, "all methods": {"on_each_member's_sign": {"agree": 3, "disagree": 0}, "on_each_pair's_order": {"agree": 0, "disagree": 0, "too_close_to_tell": 3}}, "rev-vdW-DF2 against r²SCAN+rVV10": {"on_each_member's_sign": {"agree": 3, "disagree": 0}, "on_each_pair's_order": {"agree": 0, "disagree": 0, "too_close_to_tell": 3}, "mean_difference": -0.006, "mean_absolute_difference_as_percent_of_the_mean_size": 9.1, "mean_absolute_difference_in_changes_between_members_as_percent_of_their_mean_size": null}, "PBEsol against r²SCAN+rVV10": {"on_each_member's_sign": {"agree": 3, "disagree": 0}, "on_each_pair's_order": {"agree": 0, "disagree": 0, "too_close_to_tell": 3}, "mean_difference": 0.0127, "mean_absolute_difference_as_percent_of_the_mean_size": 19.2, "mean_absolute_difference_in_changes_between_members_as_percent_of_their_mean_size": null}, "HSE06 against r²SCAN+rVV10": {"on_each_member's_sign": {"agree": 3, "disagree": 0}, "on_each_pair's_order": {"agree": 0, "disagree": 0, "too_close_to_tell": 3}, "mean_difference": -0.0217, "mean_absolute_difference_as_percent_of_the_mean_size": 32.8, "mean_absolute_difference_in_changes_between_members_as_percent_of_their_mean_size": null}}}, {"quantity": "adsorption energy, in eV", "methods_and_checks": ["Plane-wave PAW in the DFT code. Sites and paths were searched on a learned potential that was corrected to each member's first method, and were converged in every semilocal one, while any hybrid's values are single points. An adsorption energy is from the clean slab and the free atom, and is negative where the atom binds. Against 26 measured adsorption energies of metal atoms, nearly all on metals, r²SCAN+rVV10's median error is 26% (0.53 eV; always guessing the measured median gives 15%), and it binds too strongly in 21. That misses our mark of 10%."], "members": [{"member": "no strain", "r²SCAN+rVV10": -0.708, "rev-vdW-DF2": -0.588, "PBEsol": -0.694, "HSE06+D3(BJ)": -0.752}, {"member": "1.5% of biaxial tension", "r²SCAN+rVV10": -0.72, "rev-vdW-DF2": -0.597, "PBEsol": -0.706, "HSE06+D3(BJ)": -0.755}, {"member": "3% of biaxial tension", "r²SCAN+rVV10": -0.734, "rev-vdW-DF2": -0.608, "PBEsol": -0.721, "HSE06+D3(BJ)": -0.761}], "agreement": {"margin": 0.02, "all methods": {"on_each_member's_sign": {"agree": 3, "disagree": 0}, "on_each_pair's_order": {"agree": 0, "disagree": 0, "too_close_to_tell": 3}}, "rev-vdW-DF2 against r²SCAN+rVV10": {"on_each_member's_sign": {"agree": 3, "disagree": 0}, "on_each_pair's_order": {"agree": 0, "disagree": 0, "too_close_to_tell": 3}, "mean_difference": 0.123, "mean_absolute_difference_as_percent_of_the_mean_size": 17.1, "mean_absolute_difference_in_changes_between_members_as_percent_of_their_mean_size": null}, "PBEsol against r²SCAN+rVV10": {"on_each_member's_sign": {"agree": 3, "disagree": 0}, "on_each_pair's_order": {"agree": 1, "disagree": 0, "too_close_to_tell": 2}, "mean_difference": 0.0137, "mean_absolute_difference_as_percent_of_the_mean_size": 1.9, "mean_absolute_difference_in_changes_between_members_as_percent_of_their_mean_size": null}, "HSE06+D3(BJ) against r²SCAN+rVV10": {"on_each_member's_sign": {"agree": 3, "disagree": 0}, "on_each_pair's_order": {"agree": 0, "disagree": 0, "too_close_to_tell": 3}, "mean_difference": -0.0353, "mean_absolute_difference_as_percent_of_the_mean_size": 4.9, "mean_absolute_difference_in_changes_between_members_as_percent_of_their_mean_size": null}}}]}